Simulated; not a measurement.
{"formula": "Hf4CuZn", "space_group": "P4/mmm", "property": "relaxed structure and formation energy", "method": {"name": "r²SCAN", "program": "dft", "known_error": "On alloys and other crystals with few anions or none in our tests, it missed measured formation enthalpies by 0.05 eV per atom and volumes by 1.5% on average. Its competing phases and elements may have used any of our builds. Put on one zero, their energies agreed within 0.13 meV per atom in nine of ten, but about one magnetic run in fifty ended in another state."}, "notes": ["A learned potential took the relaxation's first steps, and DFT finished it. No distortion of lower symmetry was looked for, except any that an order of spins or orbitals brings, so the crystal may be unstable against one.", "The values with spin–orbit coupling rest on a further run, with no atom moved. All the others leave it out.", "The hull is built from a list of measured and predicted phases of these elements, in the same method. Most of those were relaxed by a learned potential and then loosely by DFT, which in a few left the potential's cell as it was.", "In our tests the cohesive energies of 22 transition metals missed by 0.4 eV per atom on average, and a compound carries its elements' errors in proportion.", "The states at the Fermi level are averaged over about 0.1 eV.", "A label such as Hf1 counts that element's sites, in the structure's order.", "The formation energy is relative to hcp Hf, fcc Cu and hcp Zn.", "Our list of phases has no other structure of this formula, so none was compared."], "structure": {"cell": {"a": 3.185, "c": 11.265}, "sites": [["Hf", "2g", 0, 0, 0.3394], ["Hf", "2h", 0.5, 0.5, 0.1533], ["Cu", "1a", 0, 0, 0], ["Zn", "1d", 0.5, 0.5, 0.5]], "relaxed_in": "r²SCAN", "before_relaxation": {"source": "a calculated one from the Alexandria database", "space_group": "P4/mmm", "cell": {"a": 3.194, "c": 11.359}, "sites": [["Hf", "2g", 0, 0, 0.3388], ["Hf", "2h", 0.5, 0.5, 0.1543], ["Cu", "1a", 0, 0, 0], ["Zn", "1d", 0.5, 0.5, 0.5]]}}, "values": {"formation_energy_eV_per_atom": -0.176, "energy_above_hull_meV_per_atom": 2, "cohesive_energy_eV_per_atom": 5.31, "band_gap_eV": 0.0, "states_at_fermi_level_per_eV_per_atom": 0.57, "unenhanced_sommerfeld_coefficient_mJ_per_K2_per_mol_of_atoms": 1.34, "density_g_per_cm3": 12.25, "volume_Å3_per_atom": 19.04, "magnetic_order": "none", "formation_energy_with_spin_orbit_eV_per_atom": -0.178, "band_gap_with_spin_orbit_eV": 0.0, "states_at_fermi_level_with_spin_orbit_per_eV_per_atom": 0.61, "dimensions_of_bonding": 3, "is_polar": false, "nearest_neighbours_Å": {"Hf–Cu": 2.84, "Hf–Zn": 2.89}, "neighbours": {"Hf1": "4 Zn at 2.89 Å and 9 Hf (4 at 3.08, 4 at 3.18 and 1 at 3.62 Å)", "Hf2": "4 Cu at 2.84 Å and 9 Hf (4 at 3.08, 4 at 3.18 and 1 at 3.45 Å)", "Cu": "8 Hf at 2.84 Å and 4 Cu at 3.18 Å [distorted cuboctahedron]", "Zn": "8 Hf at 2.89 Å and 4 Zn at 3.18 Å [cuboctahedron]"}, "lowest_mixture_of_other_formulas": [{"formula": "Hf2Cu", "space_group": "I4/mmm", "share_of_atoms": 0.5, "formation_energy_eV_per_atom": -0.153, "structure_is_from": "the Materials Project"}, {"formula": "Hf2Zn", "space_group": "I4/mmm", "share_of_atoms": 0.5, "formation_energy_eV_per_atom": -0.202, "structure_is_from": "the Materials Project"}], "energy_above_that_mixture_meV_per_atom": 2}, "notes_on_the_results": {"notes": ["The relaxed crystal is itself among the listed phases, one from Alexandria.", "No lower state came from starting with parallel spins."]}, "run_times": {"relaxation_and_ground_state": ["The learned potential PET-MAD, first guess at the structure, which DFT may not use (6 atoms): 15 s on 4 vCPUs (AMD EPYC).", "r²SCAN single point, 5 runs (6 atoms): from 6 s (256 k-points, light settings) to 10 s (256 k-points, spin-polarised, light settings) on 4 vCPUs (AMD EPYC), summing to 41 s.", "r²SCAN relaxation (6 atoms, 324 k-points, 4 steps): 15 s on 4 vCPUs (AMD EPYC).", "r²SCAN single point with band energies (6 atoms, 392 k-points, bands at 196 k-points): 15 s on 4 vCPUs (AMD EPYC).", "r²SCAN single point with density of states (6 atoms, 243 k-points, 1,944-point k-mesh for the density of states): 12 s on 4 vCPUs (AMD EPYC).", "r²SCAN+SOC single point with density of states (6 atoms, 243 k-points, 1,944-point k-mesh for the density of states): 24 s on 16 vCPUs (AMD EPYC).", "Together these used 13 vCPU-minutes."]}}